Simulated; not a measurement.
{"series": "On fluorinated wurtzite ZnO(10-10), with 11.9 F per nm², one Zn atom takes one H after another", "what_changes": "their number", "about": "These values are gathered from the members' own records, and the series may have further members that aren't given here. A pair of members is compared in the methods that have both. The methods disagree on it if two put it in opposite orders, each by more than any stated margin, and it's otherwise too close to tell if one is within that margin. Signs are counted likewise. A percentage is null where the mean size is within the margin. Agreement between methods doesn't show that they're right.", "quantities": [{"quantity": "the energy to take up the last ligand from its acid, in eV", "methods_and_checks": ["A model of a step in thermal atomic layer etching. Materials and reagents are varied systematically, so this pair needn't be a known or workable etch. Each value is the energy of its equation's right side less the left, so a large positive one is a very unfavourable step. What isn't in square brackets is a gas. Each gas is the one written molecule, though some would condense or form dimers, as those of Al and Ga do strongly. Plane-wave PAW DFT, with no zero-point terms. Learned potentials proposed the structures, r²SCAN+rVV10 converged them, and any other method is a single point on those. RPBE has no dispersion term, so can put a state that dispersion binds, as it does a large adsorbed molecule, far too high. This sort missed our check against the temperatures at which chlorosilanes and TiCl₄ begin to etch fluoride powders, which tests only an order. Over 17 cases, the energy of an atom's whole removal from one flat face in r²SCAN+rVV10 put 28 of 38 like pairs (74%) in the measured order, where the mark was 75% and chance gives 50%. Those cases rest on seven slabs, and no other ligand or sort of surface was tested. With two or more ligands on the atom, one search alone can miss a far lower form. "], "members": [{"member": "1", "note": "[surface] + H₂ → [Zn with 1 H] + HF. With 1 H, 1 of the surface's own O has changed site. That state's energy includes this, on which the methods can differ much. With 1 H, the Zn atom has moved 4.3 Å from its site, and is already partly removed. By a learned potential, the surface with 1 H on its Zn atom and 1 F fewer is metastable by about 0.7 eV. The whole face can rebuild to a lower form.", "r²SCAN+rVV10": 0.84, "HSE06-D3(BJ)": 0.69, "rev-vdW-DF2": 0.77, "RPBE": 0.5, "ωB97M-V": 0.83}, {"member": "2", "note": "[Zn with 1 H] + H₂ → [Zn with 2 H] + HF. With 1 H, 1 of the surface's own O has changed site. That state's energy includes this, on which the methods can differ much. With 1 H, the Zn atom has moved 4.3 Å from its site, and is already partly removed. With 2 H, 1 of the surface's own O has changed site. That state's energy includes this, on which the methods can differ much. With 2 H, the Zn atom has moved 4.4 Å from its site, and is already partly removed. By a learned potential, the surface with 1 H on its Zn atom and 1 F fewer is metastable by about 0.7 eV. The whole face can rebuild to a lower form.", "r²SCAN+rVV10": 0.95, "HSE06-D3(BJ)": 0.75, "rev-vdW-DF2": 0.82, "RPBE": 0.65, "ωB97M-V": 0.86}], "agreement": {"margin": 0.03, "all methods but RPBE": {"on_each_member's_sign": {"agree": 2, "disagree": 0}, "on_each_pair's_order": {"agree": 0, "disagree": 0, "too_close_to_tell": 1}}, "all methods": {"on_each_member's_sign": {"agree": 2, "disagree": 0}, "on_each_pair's_order": {"agree": 0, "disagree": 0, "too_close_to_tell": 1}}, "HSE06-D3(BJ) against r²SCAN+rVV10": {"on_each_member's_sign": {"agree": 2, "disagree": 0}, "on_each_pair's_order": {"agree": 1, "disagree": 0}, "mean_difference": -0.175, "mean_absolute_difference_as_percent_of_the_mean_size": 19.6, "mean_absolute_difference_in_changes_between_members_as_percent_of_their_mean_size": 45.5}, "rev-vdW-DF2 against r²SCAN+rVV10": {"on_each_member's_sign": {"agree": 2, "disagree": 0}, "on_each_pair's_order": {"agree": 1, "disagree": 0}, "mean_difference": -0.1, "mean_absolute_difference_as_percent_of_the_mean_size": 11.2, "mean_absolute_difference_in_changes_between_members_as_percent_of_their_mean_size": 54.5}, "ωB97M-V against r²SCAN+rVV10": {"on_each_member's_sign": {"agree": 2, "disagree": 0}, "on_each_pair's_order": {"agree": 0, "disagree": 0, "too_close_to_tell": 1}, "mean_difference": -0.05, "mean_absolute_difference_as_percent_of_the_mean_size": 5.6, "mean_absolute_difference_in_changes_between_members_as_percent_of_their_mean_size": 72.7}, "RPBE against r²SCAN+rVV10": {"on_each_member's_sign": {"agree": 2, "disagree": 0}, "on_each_pair's_order": {"agree": 1, "disagree": 0}, "mean_difference": -0.32, "mean_absolute_difference_as_percent_of_the_mean_size": 35.8, "mean_absolute_difference_in_changes_between_members_as_percent_of_their_mean_size": 36.4}}}, {"quantity": "the energy for the atom to leave with its ligands, in eV", "methods_and_checks": ["A model of a step in thermal atomic layer etching. Materials and reagents are varied systematically, so this pair needn't be a known or workable etch. Each value is the energy of its equation's right side less the left, so a large positive one is a very unfavourable step. What isn't in square brackets is a gas. Each gas is the one written molecule, though some would condense or form dimers, as those of Al and Ga do strongly. Plane-wave PAW DFT, with no zero-point terms. Learned potentials proposed the structures, r²SCAN+rVV10 converged them, and any other method is a single point on those. RPBE has no dispersion term, so can put a state that dispersion binds, as it does a large adsorbed molecule, far too high. This sort missed our check against the temperatures at which chlorosilanes and TiCl₄ begin to etch fluoride powders, which tests only an order. Over 17 cases, the energy of an atom's whole removal from one flat face in r²SCAN+rVV10 put 28 of 38 like pairs (74%) in the measured order, where the mark was 75% and chance gives 50%. Those cases rest on seven slabs, and no other ligand or sort of surface was tested. With two or more ligands on the atom, one search alone can miss a far lower form. "], "members": [{"member": "1", "note": "[Zn with 1 H] → [vacancy] + ZnHF. With 1 H, 1 of the surface's own O has changed site. That state's energy includes this, on which the methods can differ much. With 1 H, the Zn atom has moved 4.3 Å from its site, and is already partly removed. Around the vacancy, 1 of the surface's own O has changed site. That state's energy includes this, on which the methods can differ much. By a learned potential, the surface with 1 H on its Zn atom and 1 F fewer is metastable by about 0.7 eV. The whole face can rebuild to a lower form.", "r²SCAN+rVV10": 2.17, "HSE06-D3(BJ)": 2.05, "rev-vdW-DF2": 1.66, "RPBE": 1.09, "ωB97M-V": 2.02}, {"member": "2", "note": "[Zn with 2 H] → [vacancy] + ZnH₂. With 2 H, 1 of the surface's own O has changed site. That state's energy includes this, on which the methods can differ much. With 2 H, the Zn atom has moved 4.4 Å from its site, and is already partly removed. Around the vacancy, 1 of the surface's own O has changed site. That state's energy includes this, on which the methods can differ much. By a learned potential, the surface with 2 H on its Zn atom and 2 F fewer is metastable by about 0.3 eV. The whole face can rebuild to a lower form.", "r²SCAN+rVV10": 2.02, "HSE06-D3(BJ)": 1.94, "rev-vdW-DF2": 1.62, "RPBE": 1.13, "ωB97M-V": 1.84}], "agreement": {"margin": 0.03, "all methods but RPBE": {"on_each_member's_sign": {"agree": 2, "disagree": 0}, "on_each_pair's_order": {"agree": 1, "disagree": 0}}, "all methods": {"on_each_member's_sign": {"agree": 2, "disagree": 0}, "on_each_pair's_order": {"agree": 0, "disagree": 1}}, "HSE06-D3(BJ) against r²SCAN+rVV10": {"on_each_member's_sign": {"agree": 2, "disagree": 0}, "on_each_pair's_order": {"agree": 1, "disagree": 0}, "mean_difference": -0.1, "mean_absolute_difference_as_percent_of_the_mean_size": 4.8, "mean_absolute_difference_in_changes_between_members_as_percent_of_their_mean_size": 26.7}, "rev-vdW-DF2 against r²SCAN+rVV10": {"on_each_member's_sign": {"agree": 2, "disagree": 0}, "on_each_pair's_order": {"agree": 1, "disagree": 0}, "mean_difference": -0.455, "mean_absolute_difference_as_percent_of_the_mean_size": 21.7, "mean_absolute_difference_in_changes_between_members_as_percent_of_their_mean_size": 73.3}, "ωB97M-V against r²SCAN+rVV10": {"on_each_member's_sign": {"agree": 2, "disagree": 0}, "on_each_pair's_order": {"agree": 1, "disagree": 0}, "mean_difference": -0.165, "mean_absolute_difference_as_percent_of_the_mean_size": 7.9, "mean_absolute_difference_in_changes_between_members_as_percent_of_their_mean_size": 20.0}, "RPBE against r²SCAN+rVV10": {"on_each_member's_sign": {"agree": 2, "disagree": 0}, "on_each_pair's_order": {"agree": 0, "disagree": 1}, "mean_difference": -0.985, "mean_absolute_difference_as_percent_of_the_mean_size": 47.0, "mean_absolute_difference_in_changes_between_members_as_percent_of_their_mean_size": 126.7}}}, {"quantity": "the energy of the whole removal from this site, in eV", "methods_and_checks": ["A model of a step in thermal atomic layer etching. Materials and reagents are varied systematically, so this pair needn't be a known or workable etch. Each value is the energy of its equation's right side less the left, so a large positive one is a very unfavourable step. What isn't in square brackets is a gas. Each gas is the one written molecule, though some would condense or form dimers, as those of Al and Ga do strongly. Plane-wave PAW DFT, with no zero-point terms. Learned potentials proposed the structures, r²SCAN+rVV10 converged them, and any other method is a single point on those. RPBE has no dispersion term, so can put a state that dispersion binds, as it does a large adsorbed molecule, far too high. This sort missed our check against the temperatures at which chlorosilanes and TiCl₄ begin to etch fluoride powders, which tests only an order. Over 17 cases, the energy of an atom's whole removal from one flat face in r²SCAN+rVV10 put 28 of 38 like pairs (74%) in the measured order, where the mark was 75% and chance gives 50%. Those cases rest on seven slabs, and no other ligand or sort of surface was tested. With two or more ligands on the atom, one search alone can miss a far lower form. "], "members": [{"member": "1", "note": "[surface] + H₂ → [vacancy] + ZnHF + HF. Around the vacancy, 1 of the surface's own O has changed site. That state's energy includes this, on which the methods can differ much. The whole face can rebuild to a lower form.", "r²SCAN+rVV10": 3.01, "HSE06-D3(BJ)": 2.74, "rev-vdW-DF2": 2.43, "RPBE": 1.58, "ωB97M-V": 2.86}, {"member": "2", "note": "[surface] + 2 H₂ → [vacancy] + ZnH₂ + 2 HF. Around the vacancy, 1 of the surface's own O has changed site. That state's energy includes this, on which the methods can differ much. The whole face can rebuild to a lower form.", "r²SCAN+rVV10": 3.81, "HSE06-D3(BJ)": 3.38, "rev-vdW-DF2": 3.2, "RPBE": 2.28, "ωB97M-V": 3.53}], "agreement": {"margin": 0.03, "all methods but RPBE": {"on_each_member's_sign": {"agree": 2, "disagree": 0}, "on_each_pair's_order": {"agree": 1, "disagree": 0}}, "all methods": {"on_each_member's_sign": {"agree": 2, "disagree": 0}, "on_each_pair's_order": {"agree": 1, "disagree": 0}}, "HSE06-D3(BJ) against r²SCAN+rVV10": {"on_each_member's_sign": {"agree": 2, "disagree": 0}, "on_each_pair's_order": {"agree": 1, "disagree": 0}, "mean_difference": -0.35, "mean_absolute_difference_as_percent_of_the_mean_size": 10.3, "mean_absolute_difference_in_changes_between_members_as_percent_of_their_mean_size": 20.0}, "rev-vdW-DF2 against r²SCAN+rVV10": {"on_each_member's_sign": {"agree": 2, "disagree": 0}, "on_each_pair's_order": {"agree": 1, "disagree": 0}, "mean_difference": -0.595, "mean_absolute_difference_as_percent_of_the_mean_size": 17.4, "mean_absolute_difference_in_changes_between_members_as_percent_of_their_mean_size": 3.8}, "ωB97M-V against r²SCAN+rVV10": {"on_each_member's_sign": {"agree": 2, "disagree": 0}, "on_each_pair's_order": {"agree": 1, "disagree": 0}, "mean_difference": -0.215, "mean_absolute_difference_as_percent_of_the_mean_size": 6.3, "mean_absolute_difference_in_changes_between_members_as_percent_of_their_mean_size": 16.3}, "RPBE against r²SCAN+rVV10": {"on_each_member's_sign": {"agree": 2, "disagree": 0}, "on_each_pair's_order": {"agree": 1, "disagree": 0}, "mean_difference": -1.48, "mean_absolute_difference_as_percent_of_the_mean_size": 43.4, "mean_absolute_difference_in_changes_between_members_as_percent_of_their_mean_size": 12.5}}}, {"quantity": "the energy to take up the last ligand from another reagent, in eV", "methods_and_checks": ["A model of a step in thermal atomic layer etching. Materials and reagents are varied systematically, so this pair needn't be a known or workable etch. Each value is the energy of its equation's right side less the left, so a large positive one is a very unfavourable step. What isn't in square brackets is a gas. Each gas is the one written molecule, though some would condense or form dimers, as those of Al and Ga do strongly. Plane-wave PAW DFT, with no zero-point terms. Learned potentials proposed the structures, r²SCAN+rVV10 converged them, and any other method is a single point on those. RPBE has no dispersion term, so can put a state that dispersion binds, as it does a large adsorbed molecule, far too high. This sort missed our check against the temperatures at which chlorosilanes and TiCl₄ begin to etch fluoride powders, which tests only an order. Over 17 cases, the energy of an atom's whole removal from one flat face in r²SCAN+rVV10 put 28 of 38 like pairs (74%) in the measured order, where the mark was 75% and chance gives 50%. Those cases rest on seven slabs, and no other ligand or sort of surface was tested. With two or more ligands on the atom, one search alone can miss a far lower form. "], "members": [{"member": "1", "note": "[surface] + SiH₄ → [Zn with 1 H] + SiH₃F. With 1 H, 1 of the surface's own O has changed site. That state's energy includes this, on which the methods can differ much. With 1 H, the Zn atom has moved 4.3 Å from its site, and is already partly removed. By a learned potential, the surface with 1 H on its Zn atom and 1 F fewer is metastable by about 0.7 eV. The whole face can rebuild to a lower form.", "r²SCAN+rVV10": -0.31, "HSE06-D3(BJ)": -0.31, "rev-vdW-DF2": -0.33, "RPBE": -0.48, "ωB97M-V": -0.27}, {"member": "2", "note": "[Zn with 1 H] + SiH₄ → [Zn with 2 H] + SiH₃F. With 1 H, 1 of the surface's own O has changed site. That state's energy includes this, on which the methods can differ much. With 1 H, the Zn atom has moved 4.3 Å from its site, and is already partly removed. With 2 H, 1 of the surface's own O has changed site. That state's energy includes this, on which the methods can differ much. With 2 H, the Zn atom has moved 4.4 Å from its site, and is already partly removed. By a learned potential, the surface with 1 H on its Zn atom and 1 F fewer is metastable by about 0.7 eV. The whole face can rebuild to a lower form.", "r²SCAN+rVV10": -0.21, "HSE06-D3(BJ)": -0.25, "rev-vdW-DF2": -0.28, "RPBE": -0.32, "ωB97M-V": -0.24}], "agreement": {"margin": 0.03, "all methods but RPBE": {"on_each_member's_sign": {"agree": 2, "disagree": 0}, "on_each_pair's_order": {"agree": 0, "disagree": 0, "too_close_to_tell": 1}}, "all methods": {"on_each_member's_sign": {"agree": 2, "disagree": 0}, "on_each_pair's_order": {"agree": 0, "disagree": 0, "too_close_to_tell": 1}}, "HSE06-D3(BJ) against r²SCAN+rVV10": {"on_each_member's_sign": {"agree": 2, "disagree": 0}, "on_each_pair's_order": {"agree": 1, "disagree": 0}, "mean_difference": -0.02, "mean_absolute_difference_as_percent_of_the_mean_size": 7.7, "mean_absolute_difference_in_changes_between_members_as_percent_of_their_mean_size": 40.0}, "rev-vdW-DF2 against r²SCAN+rVV10": {"on_each_member's_sign": {"agree": 2, "disagree": 0}, "on_each_pair's_order": {"agree": 1, "disagree": 0}, "mean_difference": -0.045, "mean_absolute_difference_as_percent_of_the_mean_size": 17.3, "mean_absolute_difference_in_changes_between_members_as_percent_of_their_mean_size": 50.0}, "ωB97M-V against r²SCAN+rVV10": {"on_each_member's_sign": {"agree": 2, "disagree": 0}, "on_each_pair's_order": {"agree": 0, "disagree": 0, "too_close_to_tell": 1}, "mean_difference": 0.005, "mean_absolute_difference_as_percent_of_the_mean_size": 13.5, "mean_absolute_difference_in_changes_between_members_as_percent_of_their_mean_size": 70.0}, "RPBE against r²SCAN+rVV10": {"on_each_member's_sign": {"agree": 2, "disagree": 0}, "on_each_pair's_order": {"agree": 1, "disagree": 0}, "mean_difference": -0.14, "mean_absolute_difference_as_percent_of_the_mean_size": 53.8, "mean_absolute_difference_in_changes_between_members_as_percent_of_their_mean_size": 60.0}}}, {"quantity": "the energy of the whole removal from this site by that reagent, in eV", "methods_and_checks": ["A model of a step in thermal atomic layer etching. Materials and reagents are varied systematically, so this pair needn't be a known or workable etch. Each value is the energy of its equation's right side less the left, so a large positive one is a very unfavourable step. What isn't in square brackets is a gas. Each gas is the one written molecule, though some would condense or form dimers, as those of Al and Ga do strongly. Plane-wave PAW DFT, with no zero-point terms. Learned potentials proposed the structures, r²SCAN+rVV10 converged them, and any other method is a single point on those. RPBE has no dispersion term, so can put a state that dispersion binds, as it does a large adsorbed molecule, far too high. This sort missed our check against the temperatures at which chlorosilanes and TiCl₄ begin to etch fluoride powders, which tests only an order. Over 17 cases, the energy of an atom's whole removal from one flat face in r²SCAN+rVV10 put 28 of 38 like pairs (74%) in the measured order, where the mark was 75% and chance gives 50%. Those cases rest on seven slabs, and no other ligand or sort of surface was tested. With two or more ligands on the atom, one search alone can miss a far lower form. "], "members": [{"member": "1", "note": "[surface] + SiH₄ → [vacancy] + ZnHF + SiH₃F. Around the vacancy, 1 of the surface's own O has changed site. That state's energy includes this, on which the methods can differ much. The whole face can rebuild to a lower form.", "r²SCAN+rVV10": 1.86, "HSE06-D3(BJ)": 1.74, "rev-vdW-DF2": 1.33, "RPBE": 0.61, "ωB97M-V": 1.75}, {"member": "2", "note": "[surface] + 2 SiH₄ → [vacancy] + ZnH₂ + 2 SiH₃F. Around the vacancy, 1 of the surface's own O has changed site. That state's energy includes this, on which the methods can differ much. The whole face can rebuild to a lower form.", "r²SCAN+rVV10": 1.5, "HSE06-D3(BJ)": 1.38, "rev-vdW-DF2": 1.0, "RPBE": 0.33, "ωB97M-V": 1.33}], "agreement": {"margin": 0.03, "all methods but RPBE": {"on_each_member's_sign": {"agree": 2, "disagree": 0}, "on_each_pair's_order": {"agree": 1, "disagree": 0}}, "all methods": {"on_each_member's_sign": {"agree": 2, "disagree": 0}, "on_each_pair's_order": {"agree": 1, "disagree": 0}}, "HSE06-D3(BJ) against r²SCAN+rVV10": {"on_each_member's_sign": {"agree": 2, "disagree": 0}, "on_each_pair's_order": {"agree": 1, "disagree": 0}, "mean_difference": -0.12, "mean_absolute_difference_as_percent_of_the_mean_size": 7.1, "mean_absolute_difference_in_changes_between_members_as_percent_of_their_mean_size": 0.0}, "rev-vdW-DF2 against r²SCAN+rVV10": {"on_each_member's_sign": {"agree": 2, "disagree": 0}, "on_each_pair's_order": {"agree": 1, "disagree": 0}, "mean_difference": -0.515, "mean_absolute_difference_as_percent_of_the_mean_size": 30.7, "mean_absolute_difference_in_changes_between_members_as_percent_of_their_mean_size": 8.3}, "ωB97M-V against r²SCAN+rVV10": {"on_each_member's_sign": {"agree": 2, "disagree": 0}, "on_each_pair's_order": {"agree": 1, "disagree": 0}, "mean_difference": -0.14, "mean_absolute_difference_as_percent_of_the_mean_size": 8.3, "mean_absolute_difference_in_changes_between_members_as_percent_of_their_mean_size": 16.7}, "RPBE against r²SCAN+rVV10": {"on_each_member's_sign": {"agree": 2, "disagree": 0}, "on_each_pair's_order": {"agree": 1, "disagree": 0}, "mean_difference": -1.21, "mean_absolute_difference_as_percent_of_the_mean_size": 72.0, "mean_absolute_difference_in_changes_between_members_as_percent_of_their_mean_size": 22.2}}}]}